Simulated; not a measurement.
{"guest": "I", "face": "Pd(111)", "about": "I in place of Pd, from the face inwards. That bears on whether it gathers at the face of a growing film of Pd, or is buried in it.", "method": "Plane-wave PAW DFT in VASP 6.6.1, with its usual datasets at 450 eV. rev-vdW-DF2 made the structures, from the proposals of the learned potential PET-MAD. RPBE, BEEF-vdW and r²SCAN+rVV10 are single points on those, with all lengths scaled to each one's own lattice. The face is an ideal one, in a small cell with no other defect, and energies are electronic unless they say otherwise. The slab is Pd54, 11.3 Å thick with its lowest 18 atoms held, in a cell of 0.60 nm² by 24.8 Å. Its k-mesh is 3×3 for structures and 4×4 shifted for energies, which are extrapolated from a Gaussian smearing of 0.2 eV, and have a dipole correction. The slab's runs have no spin, and each state was tested for a magnet from one start in rev-vdW-DF2. Against rev-vdW-DF2's, lengths are +1.8% in RPBE, +1.8% in BEEF-vdW, -0.3% in r²SCAN+rVV10. The guest is counted from HI less ½ H2, in the gas, and the atom that it replaces from solid Pd.", "search": "One Pd atom was replaced in each of 3 of its planes. At each site, PET-MAD relaxed 32 starts up to 1.5 Å off the site, and DFT the lowest one or two that stayed within 2.4 Å of it and left the other atoms on theirs. Any structure in which whole planes of the film had slid was set aside, even if lower, since these values are for the unfaulted film. The guest may be lower between the atoms, on top of the face, or where a neighbour has filled the site, none of which is sought here, and nor is any barrier.", "known_errors": ["Our check against measurements, mostly quoted ones, had only lone atoms in pure metals, with no halogen and only two on a lattice site. It added the interstitials' zero-point energies. For the deepest H's energy against the enthalpy of solution in the bulk, in 14 cases (H), rev-vdW-DF2 was off by a mean 0.11 eV (24% of their mean size), and by 21% in the changes between them, which met our mark. The first figure is 42% in RPBE, 52% in BEEF-vdW and 23% in r²SCAN+rVV10. For the face's state against the deepest, beside the enthalpy of segregation, in 15 cases (C, S, Si and H), rev-vdW-DF2 was off by a mean 0.29 eV (23% of their mean size), and by 56% in the changes between them, which missed our mark. The first figure is 25% in RPBE, 25% in BEEF-vdW and 30% in r²SCAN+rVV10. Those on a lattice site were off by 0.70 eV (50%) and 0.75 eV (79%), against measurements that we had marked beforehand as weak.", "In random samples, the differences between a case's states and tops moved by a mean 0.01 eV (1% of their mean size) and at most 0.10 eV, in 174 cases, with two more k-points each way in rev-vdW-DF2. Lone atoms' formation energies then moved by a mean 0.01 eV (1% of their mean size) and at most 0.14 eV, in 171 cases. The Bader charges' grid wasn't tested.", "Our DFT code, a second code with its own datasets, differed on the energies between states and tops by a mean 0.02 eV (1% of their mean size) and at most 0.14 eV, in 122 cases, and in r²SCAN+rVV10 by a mean 0.02 eV (1% of their mean size) and at most 0.15 eV, in 122 cases. It didn't repeat the formation energies.", "On lattice sites, a larger slab moved those differences in rev-vdW-DF2 by a mean 0.11 eV (13% of their mean size) and at most 0.53 eV, in 18 cases, and the formation energies by a mean 0.09 eV (5% of their mean size) and at most 0.59 eV, in 20 cases.", "Between the atoms, a larger slab moved those differences in rev-vdW-DF2 by a mean 0.08 eV (4% of their mean size) and at most 0.37 eV, in 9 cases, and the formation energies by a mean 0.05 eV (4% of their mean size) and at most 0.20 eV, in 9 cases.", "With three times the starts, on the same potential, 1 of 119 states and 1 of 15 tops were new or over 0.05 eV lower."], "sites": [{"site_under_the_outermost_atoms_Å": 0.0, "the_guest_lies": "beside or over the vacancy, rather than in it", "formation_energy_eV": {"rev-vdW-DF2": -1.53, "RPBE": -0.77, "BEEF-vdW": -1.24, "r²SCAN+rVV10": -1.59, "range": "0.82 eV, 64% of their mean size", "signs": "agree"}, "energy_over_that_at_4.5_Å_eV": {"rev-vdW-DF2": -1.74, "RPBE": -1.6, "BEEF-vdW": -1.53, "r²SCAN+rVV10": -2.0, "range": "0.47 eV, 27% of their mean size", "signs": "agree"}, "in_rev-vdW-DF2": {"move_off_the_site_Å": 0.87, "height_over_the_clean_face's_outermost_atoms_Å": 0.87, "nearest_neighbours_Å": {"Pd": [2.89, 2.9, 2.9, 2.9, 2.9, 2.91, 3.5, 3.5, 3.5]}, "bader_charge_e": 0.04, "largest_move_of_a_film_atom_Å": 0.02, "it_and_its_neighbours_Å": "I 0.00 0.00 0.87; Pd -1.38 -2.39 0.02; Pd 1.39 -2.39 0.01; Pd -2.77 0.01 0.01; Pd 2.77 0.01 0.01; Pd -1.38 2.40 0.01; Pd 1.39 2.40 0.01; Pd 0.00 -1.58 -2.25; Pd -1.38 0.80 -2.25; Pd 1.38 0.80 -2.25"}}, {"site_under_the_outermost_atoms_Å": 2.3, "the_guest_lies": "in the site", "formation_energy_eV": {"rev-vdW-DF2": 0.1, "RPBE": 0.74, "BEEF-vdW": 0.21, "r²SCAN+rVV10": 0.29, "range": "0.64 eV, 191% of their mean size", "signs": "agree"}, "energy_over_that_at_4.5_Å_eV": {"rev-vdW-DF2": -0.11, "RPBE": -0.09, "BEEF-vdW": -0.07, "r²SCAN+rVV10": -0.11, "range": "0.04 eV, of values near zero", "signs": "agree"}, "in_rev-vdW-DF2": {"move_off_the_site_Å": 0.24, "height_over_the_clean_face's_outermost_atoms_Å": -2.02, "nearest_neighbours_Å": {"Pd": [2.72, 2.72, 2.72, 2.79, 2.8, 2.8, 2.8, 2.8, 2.8, 2.96, 2.96, 2.96]}, "bader_charge_e": 0.46, "largest_move_of_a_film_atom_Å": 0.17, "it_and_its_neighbours_Å": "I 0.00 0.00 -2.02; Pd -1.41 -0.81 0.17; Pd 1.41 -0.81 0.17; Pd 0.00 1.63 0.17; Pd 2.79 0.00 -2.22; Pd 1.39 -2.42 -2.22; Pd 1.39 2.42 -2.22; Pd -1.40 -2.41 -2.22; Pd -1.40 2.42 -2.22; Pd -2.79 0.00 -2.22; Pd 0.00 -1.60 -4.51; Pd 1.39 0.81 -4.51; Pd -1.40 0.81 -4.51"}}, {"site_under_the_outermost_atoms_Å": 4.5, "the_guest_lies": "in the site", "formation_energy_eV": {"rev-vdW-DF2": 0.22, "RPBE": 0.83, "BEEF-vdW": 0.28, "r²SCAN+rVV10": 0.4, "range": "0.61 eV, 141% of their mean size", "signs": "agree"}, "in_rev-vdW-DF2": {"move_off_the_site_Å": 0.11, "height_over_the_clean_face's_outermost_atoms_Å": -4.4, "nearest_neighbours_Å": {"Pd": [2.78, 2.78, 2.78, 2.79, 2.79, 2.79, 2.8, 2.8, 2.8, 2.87, 2.87, 2.87]}, "bader_charge_e": 0.41, "largest_move_of_a_film_atom_Å": 0.12, "it_and_its_neighbours_Å": "I 0.00 0.00 -4.40; Pd 1.41 -0.81 -2.15; Pd -1.41 -0.81 -2.15; Pd 0.00 1.63 -2.15; Pd 1.40 -2.42 -4.47; Pd 2.79 0.00 -4.47; Pd -1.40 -2.42 -4.47; Pd -2.79 0.00 -4.47; Pd 1.40 2.42 -4.47; Pd -1.40 2.42 -4.47; Pd 0.00 -1.61 -6.77; Pd -1.39 0.81 -6.77; Pd 1.40 0.81 -6.77"}}], "run_times": ["rev-vdW-DF2 single points on a crystal at several volumes in VASP (1 atoms): 374 s on 16 vCPUs (AMD EPYC).", "RPBE single points on a crystal at several volumes in VASP (1 atoms): 25 s on 16 vCPUs (AMD EPYC).", "BEEF-vdW single points on a crystal at several volumes in VASP (1 atoms): 225 s on 16 vCPUs (Intel Xeon).", "r²SCAN+rVV10 single points on a crystal at several volumes in VASP (1 atoms): 84 s on 16 vCPUs (AMD EPYC).", "a search with the learned potential PET-MAD, 4 runs (54 atoms): 36 to 80 s each on 16 vCPUs (AMD EPYC).", "rev-vdW-DF2 relaxation of a slab in VASP, with the learned potential PET-MAD choosing the steps, 5 runs (54 atoms): 573 to 1,391 s each on 16 vCPUs (AMD EPYC).", "rev-vdW-DF2 single point on a slab in VASP, with Bader's charges by critic2, 4 runs (54 atoms): 556 to 1,122 s each on 16 vCPUs (AMD EPYC, Intel Xeon).", "RPBE, BEEF-vdW and r²SCAN+rVV10 single points on a slab in VASP, 4 runs (54 atoms): 1,892 to 5,156 s each on 16 vCPUs (AMD EPYC, Intel Xeon).", "rev-vdW-DF2 test for spin in VASP, 4 runs (54 atoms): 1,566 to 2,437 s each on 16 vCPUs (AMD EPYC, Intel Xeon).", "rev-vdW-DF2 relaxation of a molecule, and its single points in four functionals, in VASP, 2 runs (2 atoms): 132 to 291 s each on 16 vCPUs (AMD EPYC, Intel Xeon)."]}